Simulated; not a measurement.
{"formula": "Ba3Mg7Pt4", "space_group": "C2/m", "property": "optical response and colour of a metal", "method": {"name": "r²SCAN", "program": "dft", "known_error": "In our tests on 21 metals, its reflectance near 633 nm missed the measured one by 4 percentage points in the median, but by 19 to 28 in copper, TiN and AuAl₂, and in an earlier test by 38 in VN."}, "notes": ["The spectrum is that of independent particles, without local fields or spin–orbit coupling. The free electrons' damping isn't calculated, but taken as 0.1 eV. The transitions between bands are smeared by 0.1 eV, and their lifetimes, which would smooth peaks and dips, are left out.", "A reflectance is a flat surface's at normal incidence, and the colour is that of its mirror reflection in daylight. They and ε are means over polarisations. The film is free-standing and has that mean ε, and the sunlight is AM1.5G. The sphere is far smaller than the wavelength, and a value for a range is a mean over photon energy. The dip is the lowest clear local minimum from 390 to 750 nm, and its place is only rough.", "The lowest plasmon is taken as the first energy at which ε₁ rises through zero with an ε₂ under 2, or under 5 if that zero is sharp. The strongest peak of energy loss can lie far higher."], "values": {"unscreened_plasma_energy_of_free_electrons_eV": 3.12, "least_unscreened_plasma_energy_over_polarisations_eV": 2.66, "polarisation_of_plasmon_and_onset": "in the direction in which the crystal conducts best", "lowest_plasmon_eV": 7.87, "interband_onset_eV": null, "reflectance_percent": {"450 nm": 50, "550 nm": 61, "633 nm": 61, "650 nm": 62}, "permittivity_at_633_nm": {"ε1": -7.8, "ε2": 15}, "dip_in_reflectance": {"wavelength_nm": 400, "reflectance_percent": 43}, "interband_ε2": {"0.5 eV": 82, "0.75 eV": 49, "1 eV": 35, "1.25 eV": 27, "1.5 eV": 21, "2 eV": 14, "3 eV": 7.3, "5 eV": 3.5}, "plasmonic_quality_−ε1/ε2_at_633_nm": 0.53, "colour_CIELAB": {"L*": 82, "a*": -2, "b*": 10, "C*": 10}, "sunlight_absorbed_by_an_opaque_piece_percent": 37, "daylight_through_a_10_nm_film_percent": 34, "width_of_hyperbolic_range_eV": 0.0, "absorption_of_a_small_sphere_in_water_um2_per_um3": {"400 to 700 nm": 27, "700 to 1350 nm": 5.5}, "mean_interband_ε2_from_800_to_2500_nm": 39}, "structure": {"cell": {"a": 17.226, "b": 4.463, "c": 10.949, "beta": 125.82}, "sites": [["Ba", "2a", 0, 0, 0], ["Ba", "4i", 0.3026, 0, 0.2906], ["Mg", "2c", 0, 0, 0.5], ["Mg", "4i", 0.1695, 0, 0.4267], ["Mg", "4i", 0.3159, 0, 0.9916], ["Mg", "4i", 0.4901, 0, 0.7119], ["Pt", "4i", 0.1076, 0, 0.8163], ["Pt", "4i", 0.3362, 0, 0.7187]], "relaxed_in": "r²SCAN", "starting_structure": "a calculated one from the Alexandria database"}, "ground_state": {"method": "r²SCAN", "program": "dft", "energy_above_hull_meV_per_atom": 65, "magnetic_order": "none"}, "notes_on_the_results": {"notes": ["The free electrons' plasma energy is 3.12 eV (3.4 along b, 3.2 perpendicular to the bc plane and 2.7 along c). The plasmon is given for light polarised in the direction in which the crystal conducts best. With the transitions between bands, the lowest plasmon lies at 7.87 eV, where that polarisation's ε₁ rises through zero and ε₂, with the free electrons' part, is 1.9.", "For light polarised in the direction in which the crystal conducts best, the ε₂ of the transitions between bands is already over 1 at 0.3 eV, the lowest energy that is looked at, so no onset is given. A clear window, in which it stays under 1 just above the plasmon, is looked for only where the plasmon lies under 5 eV.", "At 633 nm, depending on the polarisation, the reflectance runs from 57 to 65%, a contrast of 8 points.", "The absorption of a small sphere of it in water has no strong, clear peak between 0.5 and 5 eV, but rises to 133 μm² per μm³ by 5 eV. The sphere's plasmon needs ε₁ near −3.5 and a small ε₂.", "From 7.87 eV to 8 eV, the highest that is looked at, ε₁ is negative for one polarisation and positive for another. But to count as hyperbolic it has to be larger in size than ε₂ in both, and no such range is 0.05 eV wide. Within that stretch it comes nearest at 7.99 eV, where ε is −0.23 + 1.9i at 3° from c and 0.07 + 2.0i along b."]}, "run_times": {"this_property": ["r²SCAN single point with independent-particle optics (14 atoms, 200 k-points, 100-point k-mesh for the optics, 217 bands, k·p interpolation between the k-points): 54 s on 16 vCPUs (AMD EPYC)."]}}